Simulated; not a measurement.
{"title": "Selective deposition: HfCl₄ [hafnium tetrachloride] on a layer of the inhibitor SiMe₃(NMe₂) [(dimethylamino)trimethylsilane] on bare WC(0001), ending in W", "layer": {"each_molecule_binds_by": "SiMe₃(NMe₂) → SiC₄H₁₂N* + CH₃*", "molecules_in_the_full_cell": 1, "molecules_per_nm2": 1.1, "note": "The layer is taken as given here, whether or not it would form and last at a process's temperature."}, "notation": "A star marks what is bound to the surface, and an inhibitor's group is written as its formula in square brackets.", "series": [{"series": "Selective deposition: HfCl₄ [hafnium tetrachloride] on a layer of SiMe₃(NMe₂) [(dimethylamino)trimethylsilane] on each surface", "what_changes": "the surface"}, {"series": "Selective deposition: each precursor on a layer of SiMe₃(NMe₂) [(dimethylamino)trimethylsilane] on bare WC(0001), ending in W", "what_changes": "the precursor"}, {"series": "Selective deposition: HfCl₄ [hafnium tetrachloride] on a layer of each inhibitor on bare WC(0001), ending in W", "what_changes": "the inhibitor"}], "method": {"slab": "The slab was cut from the bulk crystal, with 7 atomic layers, and W outermost on both sides. The lowest 3 are held at the bulk's places. Learned potentials proposed the layer's packing. For this record DFT relaxed all but the 36 held atoms of the slab's 106 (W₄₈SiC₄₁H₁₅N), in a periodic cell of 10.07 by 10.07 Å at 120° (0.88 nm²) that is 27.5 Å high.", "dft": "Plane-wave PAW DFT, with a cutoff of 510 eV (around which the plane waves fade out), a 2×2 mesh of k-points shifted from Γ by 0.5 and 0.5 of a step, Gaussian smearing of 0.2 eV and a dipole correction. Each gas is one molecule in a box, at the same cutoff. Structures were converged on r²SCAN+rVV10's own forces, to 0.05 eV/Å, or at worst 0.1, unless a doubt says otherwise, by our optimiser, in which a learned potential only chooses the next point. Each energy is then a single point with a search for lower electronic states, magnetic ones included. The values in optB88-vdW and rev-vdW-DF2 are such single points on r²SCAN+rVV10's structures, and not those methods' own minima or saddles.", "search": "The structures were proposed by the potential PET-MAD (PET-MAD-S 1.6, learned from r²SCAN without spin), with D3(BJ) added. For binding, the whole precursor was dropped on the layer from up to 32 starts, and the lowest were briefly annealed with the layer. A reaction's own start counts as bound too, unless the potential's way in to it has a hump that would hinder it. A lower start behind such a hump is noted, or listed as a reaction if it binds by over 1.8 eV. Each search's energies count from the lowest, in DFT, of a few forms of the layer alone, among them any lower one that it had itself made. These reactions were searched, unless a note says otherwise: the sort that is fastest on the clean face and up to two others, at the roomiest places that the layer leaves, and the likeliest of a few sorts of attack on the inhibitor. For each, the precursor was lowered into the layer from up to 32 starts, held with its bonds half made, and annealed. The lowest structures were climbed to saddles, or scanned along those bonds. Where the top was low, the precursor was also drawn back out by stages, to look for a higher point on its way in. DFT then converged the best path's top and its products, but didn't follow the path between them. A saddle has a negative curvature in DFT along the reacting bonds, and may have soft unstable motions besides. Where none was reached, the top is a structure that springs held, without the springs' energy, which can lie above or below the true saddle. Where the way in has a top too, the values are for the one whose free energy at 500 K is estimated to be higher, and each rate takes whichever is higher by its own method and temperature. A second learned potential also annealed some of the best structures, and its structure is used where DFT found that clearly lower. A lower pose or path, or another reaction altogether, may exist.", "states": "All of these are r²SCAN+rVV10's, unless a key names another method. An atom's number is its place in the cell, and a bonded neighbour is any atom within about 1.3 times the sum of the covalent radii, which at a saddle can be a mere contact. Energies count from the surface before the step, with any arriving gas far away. The dipole is the whole cell's, and is positive where its positive end is on top. The room above a site is the mean distance to the inhibitors' nearest heavy atom from points 1.5, 3 and 4.5 Å above it, each counted up to 6 Å. Positions are those of the precursor and the atoms that hold it, with the vacuum along +z.", "rates": "Rates are by transition-state theory, from each named method's energies on r²SCAN+rVV10's structures, with a value for each temperature. The spread is the range of the methods' logarithms. rev-vdW-DF2 and optB88-vdW are close kin, so their agreement shows little. Gases are ideal, with their translation, rigid rotation, symmetry number and spin. Vibrations from the clean face are r²SCAN+rVV10's harmonic ones for the same sort of state without the inhibitor, so they leave out any entropy that crowding takes. Estimated vibrations come from a rule of ours, which turns a gas's rigid motions into soft vibrations and is fitted to calculated ones, so their prefactors are only typical ones. On 919 calculated states, most of them outside that fit, it misses the free energy's thermal part by 12% on average (about 13-fold in a rate at 280 °C), and by far more with bulky ligands, so it's shifted to match a like calculated state where there is one. Every site is taken to cover 0.2 nm², to match the calculated one, to ignore its neighbours and to trap each molecule that strikes it while it's empty. Desorption follows from that by detailed balance. “At once” marks a constant over kT/h, about 10¹³ s⁻¹, where this theory fails and no spread is given. A reaction's rate is how fast an unreacted site is converted for good, if that were its only reaction. A product can fall back until its by-product leaves, or until a further step uses it up, which is assumed to take a second. Only the time that a site spends unreacted is counted, so a rate can exceed that step's. The rate includes the wait for a molecule, so it can't exceed the collisions, and methods that all reach that limit may still differ on the barrier. Tunnelling, other conformers and a weakly bound molecule's free gliding are left out, so the spread isn't the whole error. These are single steps on an ideal face, and not rates of growth."}, "known_errors": ["This method's transition states missed our check against measurements: r²SCAN+rVV10 put 18 of 19, mostly of small molecules on silicon and metals, lower against the gas than experiments do, and was off by 0.38 eV on average (76% of their mean size, or 3.7 decades in a rate at 250 °C), and rev-vdW-DF2 by 0.30 eV (59%). A second check judged r²SCAN+rVV10's mean errors by pass marks that we fixed beforehand. Its measurements are mostly of small molecules, and its desorptions mostly of weakly bound ones, near 200 K. The 55 free-energy barriers to desorption from metals were 22% off, mostly too high, which passes, but is no better than guessing one value for all (rev-vdW-DF2 was 30% off, mostly too low, and misses). Without Au and Ag r²SCAN+rVV10's error is 32%, which would miss. The 31 on bare oxides and graphite were 18% off, which passes (rev-vdW-DF2 was 29% off, and misses). The 20 prefactors of desorption were 1.5 decades off, mostly too high, which only just passes, but is no better than guessing one value for all. The 16 free-energy barriers to a first reaction on metals were 26% off, mostly too low, which misses (rev-vdW-DF2 was 26% off, mostly too low, and misses). The 14 free-energy barriers to a layer's decomposition on metals were 51% off, mostly too high, which misses, and is no better than guessing one value for all (rev-vdW-DF2 was 50% off, and misses). The worst was four times too high, in a perfect layer that left its fragments no free site, and 3 more layers gave no value. The 10 chances that a precursor reacts at a collision were 4.2 decades off, too high in 8, which misses, and is no better than guessing one value for all (rev-vdW-DF2 was 4.0 decades off, too high in 8, and misses). About half of those references are our estimates from the dose that saturates a face, whereas the calculation is for its best site. The 12 chances that H₂ or CH₄ reacts at a collision with a metal were 1.6 decades off, too high in 12, which passes (rev-vdW-DF2 was 1.0 decades off, too high in 10, and passes). The 43 full layers' densities were 27% off, which misses. On metals the outcome was right for 42 of 43 molecules that react on heating, and 18 of 27 that leave whole, which misses. Another 5 of its slowest cases hadn't ended. No rate was checked for a precursor of Mo, Ru or Hf, on a native oxide, or for any precursor on a layer.", "The layer is one packing in a small periodic cell, on an ideal slab, and a missing molecule repeats in every cell. A real layer has a range of gaps, and boundaries and dirt, and can spread aside to make room. A co-reactant can also change it, as by hydrolysing a silane's remaining ligands. So these numbers don't say whether a real film grows. No barrier in a layer has been checked against a measurement.", "Forty cases on layers were searched again, from another seed and with twice the effort. In r²SCAN+rVV10, 76 bound states moved by 0.06 eV on average (5% of the binding), and three were lower by 0.2 to 0.9 eV. 126 reactions' tops moved by 0.15 eV (13% of their mean distance from the gas's level): 12 were lower by 0.2 to 1.3 eV, and 14 higher by 0.2 to 1.0. So the fastest rate at 250 °C moved over a hundredfold on 17 of 75 faces. Both searches share their potentials and their rules for sites, and can miss the same path.", "Outside the rates, energies are electronic ones, extrapolated to no smearing, with no zero-point, thermal or entropy terms and no spin–orbit coupling. They hold for this slab and coverage, and the slab's size wasn't varied for this case.", "These are calculated steps on ideal slabs, and no forecast of whether or where a film grows, even where the methods agree. A rule that we built on such steps called 22 of 50 published cases of selective deposition rightly (44%), where always saying “no selectivity” gets 25."], "on_the_full_layer": {"the_layer_alone": {"room_above_the_roomiest_site_Å": 3.2, "work_function_eV": 3.35, "dipole_e_Å": 0.85}, "binding": {"value": {"quantity": "adsorption energy of the whole precursor, which is negative where it binds", "eV": {"r²SCAN+rVV10": -1.86, "optB88-vdW": -1.83, "rev-vdW-DF2": -1.77}, "agreement": "The slab's 3 methods with dispersion agree on the sign, and span 0.09 eV, or 5% of r²SCAN+rVV10's value."}, "held_by": "bonding of its Hf to the face's W and bonding of its Cl to the face's W", "shortest_distances_Å": {"its Cl to the face's W": 2.57, "its Hf to the face's W": 2.87}, "height_of_its_Hf_above_the_undisturbed_layer's_highest_heavy_atom_Å": -0.8, "bader_charge_of_the_bound_molecule_e": -0.75}, "reactions": [{"sort": "a reaction in which its Hf–Cl bond parts", "equation": "HfCl₄ → HfCl₃* + Cl*", "outcome": "DFT converged a saddle, which in the learned potential leads from the whole precursor to the products. On the way in between the inhibitors, the potential found no hump that lay above both its own top of the reaction and a level 1.1 eV under the gas.", "values": [{"quantity": "energy of the saddle, from the layer and the gas apart", "eV": {"r²SCAN+rVV10": -1.76, "optB88-vdW": -1.72, "rev-vdW-DF2": -1.68}, "agreement": "The slab's 3 methods with dispersion agree on the sign, and span 0.08 eV, or 5% of r²SCAN+rVV10's value."}, {"quantity": "barrier, from the bound precursor to the saddle", "eV": {"r²SCAN+rVV10": 0.1, "optB88-vdW": 0.12, "rev-vdW-DF2": 0.09}, "agreement": "The slab's 3 methods with dispersion span 0.03 eV, or 30% of r²SCAN+rVV10's value."}, {"quantity": "reaction energy with all the products on the surface, from the layer and the gas apart", "eV": {"r²SCAN+rVV10": -1.82, "optB88-vdW": -1.71, "rev-vdW-DF2": -1.71}, "agreement": "The slab's 3 methods with dispersion agree on the sign, and span 0.11 eV, or 6% of r²SCAN+rVV10's value."}], "states": [{"state": "the reaction's top", "energy_eV": -1.76, "lengths_Å": {"Hf107–Cl108": 2.57, "Cl108–W84": 2.87, "Hf107–W76": 2.86}, "height_of_its_Hf_above_the_undisturbed_layer's_highest_heavy_atom_Å": -0.9, "bonded_neighbours_Å": {"W76": "C61 2.13, C72 2.13, C64 2.15, Cl108 2.55", "W84": "C69 2.16, C70 2.17, C72 2.17, C103 2.36, Cl108 2.87", "Hf107": "Cl111 2.42, Cl110 2.51, Cl109 2.52, Cl108 2.57, W79 2.89", "Cl108": "W76 2.55, W84 2.87, W75 2.94, Hf107 2.57"}, "bader_charges_e": {"W76": 0.7, "W84": 1.02, "Hf107": 1.85, "Cl108": -0.69}, "work_function_eV": 4.51, "dipole_e_Å": 0.29}, {"state": "the products on the surface", "energy_eV": -1.82, "lengths_Å": {"Hf107–Cl108": 2.91, "Cl108–W84": 2.57, "Hf107–W76": 2.82}, "height_of_its_Hf_above_the_undisturbed_layer's_highest_heavy_atom_Å": -0.9, "bonded_neighbours_Å": {"W76": "C61 2.13, C64 2.14, C72 2.14, Cl108 2.48", "W84": "C69 2.16, C70 2.17, C72 2.19, C103 2.36, Cl108 2.57", "Hf107": "Cl111 2.43, Cl110 2.50, Cl109 2.51, Cl108 2.91, W79 2.83", "Cl108": "W76 2.48, W75 2.56, W84 2.57, Hf107 2.91"}, "bader_charges_e": {"W76": 0.67, "W84": 1.06, "Hf107": 1.76, "Cl108": -0.7}, "work_function_eV": 4.5, "dipole_e_Å": 0.29}], "positions_Å": {"the reaction's top": "C61 -0.80 4.38 13.08; C64 1.68 2.91 13.13; C69 -3.36 0.00 13.11; C70 -3.38 2.90 13.12; C72 -0.87 1.42 13.08; W75 0.00 0.00 14.43; W76 -0.06 2.88 14.40; W77 0.00 5.79 14.52; W78 2.52 1.43 14.53; W79 2.54 4.39 14.46; W84 -2.53 1.44 14.48; C103 -3.43 -0.05 16.07; Hf107 1.21 3.55 16.88; Cl108 -0.68 1.83 16.63; Cl109 2.38 1.33 17.08; Cl110 0.10 5.79 17.11; Cl111 1.96 3.88 19.15"}}], "not_searched": ["No further reaction was searched, since in the learned potential the precursor reacts freely with the face itself."], "rates": {"celsius": [150, 250, 350], "gas_pressure_Pa": 10, "log10_collisions_with_a_site_per_second": [4.2, 4.1, 4.1], "the_whole_molecule": {"vibrations": "estimated", "entropy_of_adsorption_J_per_mol_K_at_250_C_and_1_bar": -185, "desorption": {"log10_prefactor_per_second_at_250_C": 17.5, "arrhenius_activation_energy_eV_at_250_C": {"r²SCAN+rVV10": 1.74, "rev-vdW-DF2": 1.66, "optB88-vdW": 1.72}, "log10_rate_constant_per_second": {"r²SCAN+rVV10": [-3.3, 0.7, 3.4], "rev-vdW-DF2": [-2.2, 1.6, 4.1], "optB88-vdW": [-3.0, 1.0, 3.6], "spread": [1.1, 0.9, 0.7]}}, "log10_share_of_sites_taken_if_it_did_not_react": {"r²SCAN+rVV10": [0.0, 0.0, -0.1], "rev-vdW-DF2": [0.0, 0.0, -0.3], "optB88-vdW": [0.0, 0.0, -0.1], "spread": [0.0, 0.0, 0.2]}}, "reactions": [{"equation": "HfCl₄ → HfCl₃* + Cl*", "note": "By r²SCAN+rVV10 at 150 °C its product mostly falls back, so its rate rests on the assumed further step, and would be higher if that is quicker.", "vibrations": "from the clean face and estimated", "over_its_transition_state_from_the_bound_molecule": {"log10_prefactor_per_second_at_250_C": 13.1, "arrhenius_activation_energy_eV_at_250_C": {"r²SCAN+rVV10": 0.15, "rev-vdW-DF2": 0.13, "optB88-vdW": 0.16}, "log10_rate_constant_per_second": {"r²SCAN+rVV10": [11.4, 11.7, 11.9], "rev-vdW-DF2": [11.5, 11.8, 12.0], "optB88-vdW": [11.2, 11.6, 11.8], "spread": [0.3, 0.2, 0.2]}}, "log10_reverse_rate_constant_per_second": {"r²SCAN+rVV10": [11.8, 12.1, 12.2], "rev-vdW-DF2": [12.2, 12.4, 12.5], "optB88-vdW": [12.7, 12.7, 12.8], "spread": [0.9, 0.6, 0.6]}, "log10_rate_of_first_reaching_its_product_per_site_per_second": {"r²SCAN+rVV10": [4.2, 4.1, 4.1], "rev-vdW-DF2": [4.2, 4.1, 4.1], "optB88-vdW": [4.2, 4.1, 4.1], "spread": [0.0, 0.0, 0.0]}, "log10_rate_per_site_per_second": {"r²SCAN+rVV10": [-0.4, -0.4, -0.4], "rev-vdW-DF2": [-0.7, -0.6, -0.8], "optB88-vdW": [-1.4, -1.2, -1.1], "spread": [1.0, 0.8, 0.7]}}]}}, "run_times": ["annealing of the layer with the learned potential PET-MAD and D3(BJ) (106 atoms): 341 s on 16 vCPUs (AMD EPYC).", "search for the precursor's poses on the layer with the learned potential PET-MAD and D3(BJ) (111 atoms): 489 s on 16 vCPUs (AMD EPYC).", "search for the precursor's reaction in the layer with the learned potential PET-MAD and D3(BJ) (111 atoms): 1,432 s on 16 vCPUs (AMD EPYC).", "r²SCAN+rVV10 relaxation of a molecule in the DFT code, with the learned potential PET-MAD choosing the steps (5 atoms): 25 s on 8 vCPUs (AMD EPYC).", "r²SCAN+rVV10 single point of a molecule in the DFT code, with a search for lower electronic states (5 atoms): 30 s on 8 vCPUs (AMD EPYC).", "r²SCAN+rVV10 relaxation, with the learned potential PET-MAD choosing the steps, 5 runs (106 to 111 atoms): 69 to 254 s each on 16 vCPUs (AMD EPYC, Intel Xeon).", "anneals by molecular dynamics, and relaxations with a learned potential, and not DFT, 2 runs (111 atoms): 144 to 155 s each on one shared H100.", "r²SCAN+rVV10 single point, with a search for lower electronic states, 5 runs (106 to 111 atoms): 414 to 1,858 s each on 16 vCPUs (AMD EPYC, Intel Xeon).", "r²SCAN+rVV10 search for a saddle in the DFT code, with the learned potential PET-MAD choosing the steps (111 atoms): 379 s on 16 vCPUs (Intel Xeon).", "rev-vdW-DF2 single point, with a search for lower electronic states, 5 runs (106 to 111 atoms): 174 to 506 s each on 16 vCPUs (AMD EPYC, Intel Xeon).", "optB88-vdW single point, with a search for lower electronic states, 5 runs (106 to 111 atoms): 227 to 405 s each on 16 vCPUs (AMD EPYC, Intel Xeon).", "rev-vdW-DF2 single point of a molecule in the DFT code, with a search for lower electronic states (5 atoms): 24 s on 8 vCPUs (AMD EPYC).", "optB88-vdW single point of a molecule in the DFT code, with a search for lower electronic states (5 atoms): 24 s on 8 vCPUs (AMD EPYC)."]}